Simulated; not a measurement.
{"formula": "NpH2Br6", "space_group": "Pnnm", "property": "relaxed structure and formation energy", "method": {"name": "r²SCAN+rVV10", "program": "dft", "known_error": "On molecular and organic crystals with hydrogen in our tests, none with a Hubbard U, it put 14 formation energies 0.1 eV per atom below their measured enthalpies, and made volumes 5% too small, on average."}, "notes": ["DFT took every step of the relaxation. No distortion of lower symmetry was looked for, except any that an order of spins or orbitals brings, so the crystal may be unstable against one.", "The values with spin–orbit coupling rest on a further run, with no atom moved and the spins started along c. All the others leave it out. With Pa to Cm we haven't tested the coupling's effect on the formation energy against measurement, and it can differ much between functionals and between programs.", "The hull is built from a list of measured and predicted phases of these elements, in the same method. Most of those were relaxed by a learned potential and then loosely by DFT, which in a few left the potential's cell as it was.", "In our tests the cohesive energies of Th to Cm missed by up to 1 eV per atom.", "The formation energy leaves out zero-point energy, which matters with so much hydrogen.", "A label such as Br1 counts that element's sites, in the structure's order.", "The formation energy is relative to α-Np, H₂ molecules and solid Br₂.", "Our list of phases has no other structure of this formula, so none was compared.", "A partly filled 5f shell has several states in r²SCAN, and a calculation can end in one that is up to 0.1 eV per atom above the lowest, with another gap and another ranking of the magnetic orders.", "The moments on neptunium are the spins alone, without the orbital moment, which opposes the spin and is usually as large or larger. The real moments on neptunium, and their order, may be quite different, or they may vanish.", "Neptunium has no stable isotope, so this crystal is radioactive.", "Its gap is called direct or indirect in the zone of the magnetic cell, which is twice as large as the crystal's primitive cell and folds its bands. r²SCAN puts the filled 5f levels of neptunium too high and the empty ones too low, so the real gap may be much wider than r²SCAN's, as it was by 1.5 to 2 eV in our tests of three dioxides.", "With spin–orbit coupling a gap in r²SCAN+rVV10 is usually too narrow, so it needn't be nearer the real one than the gap without.", "r²SCAN+rVV10 can choose the wrong magnetic order, or give one to a crystal that really has none."], "structure": {"cell": {"a": 6.137, "b": 6.804, "c": 12.068}, "sites": [["Np", "2a", 0, 0, 0], ["H", "4f", 0, 0.5, 0.3387], ["Br", "4g", 0.2337, 0.3278, 0], ["Br", "8h", 0.2204, 0.3459, 0.3332]], "relaxed_in": "r²SCAN+rVV10", "before_relaxation": {"source": "a calculated one from the Alexandria database", "space_group": "P2_1/c", "cell": {"a": 6.321, "b": 7.951, "c": 13.653, "beta": 108.91}, "sites": [["Np", "2a", 0, 0, 0], ["H", "4e", 0.4194, 0.118, 0.8676], ["Br", "4e", 0.1336, 0.744, 0.909], ["Br", "4e", 0.222, 0.2315, 0.9091], ["Br", "4e", 0.3987, 0.5248, 0.6794]]}}, "values": {"formation_energy_eV_per_atom": -0.977, "energy_above_hull_meV_per_atom": 29, "cohesive_energy_eV_per_atom": 3.03, "band_gap_eV": 1.53, "gap_is_direct": false, "least_direct_gap_eV": 1.55, "density_g_per_cm3": 4.73, "volume_Å3_per_atom": 28.0, "magnetic_order": "antiferromagnetic", "kind_of_order_is_decided_in_this_method": true, "net_moment_μB_per_formula_unit": 0.0, "formation_energy_with_spin_orbit_eV_per_atom": -0.972, "band_gap_with_spin_orbit_eV": 1.4, "dimensions_of_bonding": 1, "is_polar": false, "nearest_neighbours_Å": {"H–Br": 1.71, "Np–Br": 2.65}, "neighbours": {"Np": "6 Br (2 at 2.65 and 4 at 2.85 Å) [NpBr₆ octahedron]", "H": "2 Br at 1.71 Å (176° apart)", "Br1": "1 Np at 2.65 Å", "Br2": "1 H at 1.71 Å and 1 Np at 2.85 Å"}, "lowest_mixture_of_other_formulas": [{"formula": "NpBr4", "space_group": "I4_1/a", "share_of_atoms": 0.556, "formation_energy_eV_per_atom": -1.599, "structure_is_by_analogy": true}, {"formula": "HBr", "space_group": "Cmc2_1", "share_of_atoms": 0.444, "formation_energy_eV_per_atom": -0.264, "structure_is_from": "the Materials Project"}], "energy_above_that_mixture_meV_per_atom": 29, "lower_form_from_a_second_start": {"space_group": "P2_1/c", "cell": {"a": 6.165, "b": 6.896, "c": 13.011, "beta": 114.04}, "sites": [["Np", "2a", 0, 0, 0], ["H", "4e", 0.4373, 0.2384, 0.9141], ["Br", "4e", 0.0751, 0.6631, 0.3325], ["Br", "4e", 0.2723, 0.1787, 0.4945], ["Br", "4e", 0.4209, 0.6833, 0.6621]]}}, "notes_on_the_results": {"notes": ["The crystal's relaxation began in space group P2_1/c with 18 atoms in the primitive cell, and ended within 0.03 Å of the higher symmetry of space group Pnnm.", "The strongest bonds, judged by their lengths, form chains, and the shortest contact between those is H–Br at 3.58 Å. Between atoms other than H it is Br–Br at 3.70 Å.", "Started from a learned potential's guess instead, DFT relaxes the crystal into another form, with space group P2_1/c and 28.07 Å³ per atom, which is 5 meV per atom lower. That form is antiferromagnetic, with moments of up to 2.94 μB within atomic spheres.", "Neighbours in that form: Np has 6 Br (2 at 2.66, 2 at 2.80 and 2 at 2.88 Å) [NpBr₆ octahedron]. H has 2 Br at 1.61 and 1.82 Å (175° apart). Br1 has 1 Np at 2.66 Å. Br2 has 1 H at 1.82 Å and 1 Np at 2.80 Å. Br3 has 1 H at 1.61 Å and 1 Np at 2.88 Å.", "In that form the strongest bonds, judged by their lengths, form chains, and the shortest contact between those is H–Br at 3.48 Å. Between atoms other than H it is Br–Br at 3.69 Å.", "The other values and the later notes are of the crystal, and not of that form.", "In its magnetic order, a distortion shifts atoms by up to 0.08 Å, which is averaged out in the structure that is given. Before that averaging, Np has 6 Br (2 at 2.65, 2 at 2.81 and 2 at 2.88 Å)."]}, "run_times": {"relaxation_and_ground_state": ["The learned potential PET-OMat, first guess at the structure, which DFT may not use (18 atoms): 11 s on 4 vCPUs (AMD EPYC).", "r²SCAN+rVV10 single point, 28 runs (spin-polarised): from 40 s (18 atoms, 24 k-points, light settings) to 11 min (36 atoms, 48 k-points) on 16 vCPUs, summing to 68 min.", "r²SCAN+rVV10 single point, 2 runs (18 atoms, 24 k-points, light settings): 2.4 to 7.6 min each on 4 vCPUs (Intel Xeon).", "r²SCAN+rVV10 relaxation, unconverged, 2 runs (18 atoms, 16 k-points, spin-polarised, 30 steps): 11 to 14 min each on 16 vCPUs.", "r²SCAN+rVV10 relaxation, 13 runs (spin-polarised): from 87 s (18 atoms, 12 k-points, 2 steps) to 29 min (36 atoms, 12 k-points, 24 steps) on 16 vCPUs (Intel Xeon), summing to 2.0 h.", "r²SCAN+rVV10 relaxation, 4 runs (36 atoms, spin-polarised): from 4.3 min (12 k-points, 2 steps) to 15 min (12 k-points, 11 steps) on 32 vCPUs (Intel Xeon), summing to 40 min.", "r²SCAN+rVV10 relaxation, with its SCF unconverged (36 atoms, 36 k-points, spin-polarised): 11 min on 16 vCPUs (Intel Xeon).", "r²SCAN+rVV10 single point with band energies, 3 runs (36 atoms, spin-polarised): from 9.2 min (12 k-points, bands at 10 k-points) to 25 min (48 k-points, bands at 63 k-points) on 16 vCPUs (Intel Xeon), summing to 54 min.", "r²SCAN+rVV10+SOC single point with band energies, 2 runs (36 atoms, 12 k-points): 17 min (bands at 10 k-points) and 1.9 h (with a search for the band edges over many further k-points) on 16 vCPUs (Intel Xeon).", "Together these used 131 vCPU-hours."]}}